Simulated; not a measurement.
{"formula": "CsSn2Br5", "space_group": "I4/mcm", "property": "Seebeck coefficient against doping and temperature", "of": {"carriers": "electrons"}, "method": {"name": "Boltzmann equation at a constant relaxation time, on r²SCAN's bands with spin–orbit coupling and without rVV10", "program": "The DFT code and BoltzTraP2 26.3.1", "known_error": "In our only tests with gaps over 1 eV in r²SCAN, on three oxides and TiCoSb, whose gaps reach 2.2 eV, it fell short of all 14 measured coefficients, typically by a third."}, "notes": ["BoltzTraP2 interpolated the bands from 149 k-points that symmetry leaves distinct, and misses further points near the edges by about 1 meV.", "Each mass is that of one parabolic band with as many electrons and the same conductivity or Seebeck coefficient.", "While one sign of carrier conducts, the coefficient depends on how the relaxation time changes with energy, and not on its length. The second set of values has scattering in proportion to the density of states, which in doped crystals missed measurements by more, nearly always falling short, and sometimes had the wrong sign.", "Doping only moves the Fermi level in the static crystal's bands, which is crude at 10²¹ per cm³. Phonon drag and polarons are left out, and whether the crystal can be so doped or so heated isn't calculated.", "The remaining notes are on the crystal's structure and ground state.", "The gap of a halide in r²SCAN+rVV10 is typically 25 to 35% too narrow, by our tests."], "caution": "Some of these results are doubtful; see the notes after them.", "structure": {"cell": {"a": 8.443, "c": 15.165}, "sites": [["Cs", "4a", 0, 0, 0.25], ["Sn", "8h", 0.1818, 0.6818, 0], ["Br", "4c", 0, 0, 0], ["Br", "16l", 0.1582, 0.6582, 0.3698]], "relaxed_in": "r²SCAN+rVV10", "starting_structure": "a measured one from the Crystallography Open Database"}, "values": {"net_doping_per_cm3": [1e+18, 1e+19, 1e+20, 1e+21], "seebeck_coefficient_microvolt_per_K": {"300 K": [-484, -286, -98, -53], "600 K": [-552, -354, -162, -80], "900 K": [-609, -411, -221, -103]}, "seebeck_coefficient_with_scattering_by_density_of_states_microvolt_per_K": {"300 K": [-464, -268, -83, 22], "600 K": [-523, -325, -128, -4], "900 K": [-560, -362, -165, -32]}, "seebeck_coefficient_by_axis_microvolt_per_K": {"a": {"300 K": [-484, -286, -98, -53], "600 K": [-552, -354, -162, -80], "900 K": [-609, -411, -221, -103]}, "c": {"300 K": [-410, -213, -44, -122], "600 K": [-512, -318, -167, -169], "900 K": [-669, -476, -319, -203]}}, "conductivity_over_relaxation_time_1e18_per_ohm_m_s": {"300 K": [0.064, 0.64, 5.9, 33], "600 K": [0.057, 0.56, 5.3, 33], "900 K": [0.049, 0.49, 4.6, 32]}, "conductivity_over_relaxation_time_by_axis_1e18_per_ohm_m_s": {"a": {"300 K": [0.096, 0.95, 8.9, 50], "600 K": [0.085, 0.85, 7.9, 49], "900 K": [0.074, 0.73, 6.9, 48]}, "c": {"300 K": [0.00024, 0.0021, 0.0097, 0.15], "600 K": [0.00013, 0.0012, 0.0087, 0.15], "900 K": [0.00011, 0.0011, 0.01, 0.17]}}, "fermi_level_above_the_conduction_band_bottom_eV": {"300 K": [-0.09, -0.02, 0.07, 0.33], "600 K": [-0.22, -0.1, 0.04, 0.31], "900 K": [-0.38, -0.2, 0.0, 0.29]}, "conductivity_mass_in_electron_masses": {"300 K": [0.44, 0.44, 0.48, 0.85], "600 K": [0.5, 0.5, 0.53, 0.86], "900 K": [0.57, 0.58, 0.61, 0.88]}, "seebeck_mass_in_electron_masses": {"300 K": [0.93, 0.91, 0.75, 1.8], "600 K": [0.79, 0.78, 0.74, 1.4], "900 K": [0.82, 0.82, 0.83, 1.2]}, "highest_power_factor_over_relaxation_time_1e10_W_per_m_K2_s": {"300 K": 9.4, "600 K": 21, "900 K": 34}, "doping_at_that_power_factor_per_cm3": {"300 K": 1e+21, "600 K": 1e+21, "900 K": 1e+21}, "seebeck_coefficient_at_that_power_factor_microvolt_per_K": {"300 K": -53, "600 K": -80, "900 K": -103}, "with_a_coefficient_of_at_least_100_microvolt_per_K": {"highest_power_factor_over_relaxation_time_1e10_W_per_m_K2_s": {"300 K": 7.1, "600 K": 14}, "doping_at_that_power_factor_per_cm3": {"300 K": 4e+19, "600 K": 1e+20}, "seebeck_coefficient_at_that_power_factor_microvolt_per_K": {"300 K": -170, "600 K": -166}}, "gap_of_these_bands_eV": 2.56}, "ground_state": {"method": "r²SCAN+rVV10", "program": "dft", "energy_above_hull_meV_per_atom": 0, "magnetic_order": "none"}, "notes_on_the_results": {"notes": ["The bands have a gap of 2.56 eV, against a gap of 2.63 eV without spin–orbit coupling.", "Within 0.3 eV of their bottom, the conduction bands have minima at the zone-boundary point k = (0, 0, 1) (one valley). Here k is in the reciprocal axes of the conventional cell. Valleys with a barrier of under 15 meV between them count as one.", "The values without an axis are for grains of all orientations side by side. It can conduct under 5% as well along c as it does at best, so the coefficient there is of little use.", "The highest power factor is sought among the dopings of 10¹⁷ to 10²¹ per cm³ that give the coefficient the carriers' own sign, and leave the Fermi level within 0.5 eV of the gap. At 300, 600 and 900 K it is still rising at one of those limits. At 300 and 600 K its coefficient is under 100 μV/K in size, so the carriers' own conduction of heat would leave a poor thermoelectric."]}, "run_times": {"this_property": ["r²SCAN single point, 2 runs (16 atoms): 9 s (16 k-points) and 16 s (75 k-points) on 4 vCPUs (AMD EPYC).", "r²SCAN single point with band energies, 2 runs (16 atoms, 16 k-points): 6 s (bands at 26 k-points) and 8 s (bands at 38 k-points) on 16 vCPUs (AMD EPYC).", "r²SCAN+SOC single point with band energies, 3 runs (16 atoms, 16 k-points): from 11 s (bands at 12 k-points) to 71 s (bands at 85 k-points) on 16 vCPUs (AMD EPYC), summing to 2.2 min.", "BoltzTraP2, band interpolation and Boltzmann transport (16 atoms, 13 bands, 149 irreducible k-points): 4 s on 4 vCPUs (Intel Xeon).", "BoltzTraP2, band interpolation and search for valleys (16 atoms, 13 bands, 149 irreducible k-points): 2 s on 4 vCPUs (Intel Xeon).", "Together these used 41 vCPU-minutes."]}}